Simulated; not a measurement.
{"formula": "InHf2(PO4)3", "space_group": "R-3c", "property": "refractive index and optical absorption", "method": {"name": "r²SCAN by independent particles, moved to HSE06's gap, without excitons, local fields, phonons or spin–orbit coupling", "program": "dft", "known_error": "In our tests on 54 crystals with direct gaps over 1.2 eV, it missed the refractive index measured below the gap by 3% on average, while Abbe numbers were about a quarter too high, and absorption near the edge was often only half the measured."}, "notes": ["Coordinates of k are in the reciprocal axes of the conventional cell.", "The remaining notes are on the crystal's structure and ground state.", "The gap in r²SCAN is typically 20 to 30% too narrow, by our tests."], "structure": {"cell": {"a": 8.69, "c": 24.248}, "sites": [["In", "6b", 0, 0, 0], ["Hf", "12c", 0, 0, 0.1508], ["P", "18e", 0.2855, 0, 0.25], ["O", "36f", 0.0262, 0.2, 0.9014], ["O", "36f", 0.0508, 0.2125, 0.2001]], "relaxed_in": "r²SCAN", "starting_structure": "a guess, made by putting other elements into another crystal's structure, and relaxing or resizing it with learned potentials"}, "values": {"refractive_index_at_long_wavelengths": 1.75, "electronic_permittivity": 3.07, "refractive_index_at_589_nm": 1.78, "refractive_index_at_589_nm_by_polarisation": {"across c": 1.77, "along c": 1.8}, "birefringence_at_long_wavelengths": 0.027, "birefringence_at_589_nm": 0.025, "abbe_number": 37, "onset_of_direct_absorption_at_1_per_μm_eV": 5.59, "onset_above_band_gap_eV": 0.0, "onset_of_direct_absorption_at_10_per_μm_eV": 5.63, "direct_absorption_at_589_nm_per_μm": 0, "efficiency_of_an_ideal_solar_cell_0.5_μm_thick_by_direct_absorption_percent": 0.0}, "ground_state": {"method": "r²SCAN", "program": "dft", "energy_above_hull_meV_per_atom": 0, "magnetic_order": "none"}, "notes_on_the_results": {"notes": ["Every transition is moved up by 0.75 eV, which makes the least direct gap 5.59 eV, as in HSE06. That is also its band gap.", "The transition across r²SCAN's least direct gap, at the zone-boundary point k = (0, 0.5, 1), is allowed: its Kane energy 2|p|²/m is 1.48 eV, as a mean over polarisations (2.1 across c and 0.29 along c).", "The polarisations' onsets lie close together: their spread, from where one reaches 1 per μm to where all do, is 0.01 eV.", "Up to 13 eV, the mean ε₂, smoothed by 0.1 eV, has peaks of 3.1 at 5.8 eV, 5.4 at 7.5 eV, 2.6 at 9.0 eV and 3.3 at 12.0 eV.", "The onsets share the error of HSE06's gap. In our tests on crystals other than halides to which it gave 4 to 6 eV, HSE06 missed 14 measured band gaps by 0.4 eV on average, nearly always too narrow, and 28 edges of absorption by as much, either way."]}, "run_times": {"this_property": ["HSE06 single point with band energies (36 atoms, 16 k-points, bands at 2 k-points): 40 s on 16 vCPUs (AMD EPYC).", "r²SCAN single point with independent-particle optics (36 atoms, 50 k-points, 283 bands, k·p interpolation between the k-points): 2.5 min on 4 vCPUs (AMD EPYC).", "r²SCAN single point with independent-particle optics (36 atoms, 50 k-points, 1 k-point for the optics, 90 empty bands): 48 s on 4 vCPUs (AMD EPYC).", "Together these used 24 vCPU-minutes."]}}